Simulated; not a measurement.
{"material": "amorphous Ge₂₄Sn₁₄Te₆₂", "family": "selector and phase-change alloys", "design": {"base": "Te", "second": "Ge", "second_percent": 24, "third": "Sn", "third_percent": 14, "fourth": null, "fourth_percent": 0}, "nominal_atomic_percent": {"Ge": 24.0, "Sn": 14.0, "Te": 62.0}, "method": "One cell of this glass, which learned potentials quenched from the melt and DFT then relaxed. One cell's values scatter about the glass's. The melts were cooled under a load, which was chosen to bring six trial glasses near their measured densities. So fast a quench leaves more disorder than a real glass has, and the composition may really crystallise or unmix. VASP then calculated the cells in r²SCAN+rVV10 at one k-point, without spin. A cell counts as relaxed if no force is over 0.15 eV/Å. A learned potential proposes how the ions follow a strain or a field, and directions in which it slides are pinned. That can leave one cell's modulus a fifth too high. The moduli are Voigt's averages, an upper bound. Neighbours are counted within 0.4 Å of the sum of their covalent radii but not across four-membered rings, and their means are over the atoms. The mean bond length averages each kind of bond's median. The formation energy is from the elements' crystals and molecules, whose runs had their own cutoff and k-meshes, with no correction. The electrons' responses are plain r²SCAN's. The spectrum is of independent electrons on a finer mesh, with the empty bands raised by HSE06's shift. Tauc's line is fitted where α is 100,000 to 400,000 per cm. The index is at 1550 nm, from that spectrum alone. The index leaves out the defects' absorption, below the Tauc gap or under 0.25 eV in r²SCAN. A nearly gapless cell's index can be a fifth from the others'.", "check_against_measurements": {"summary": "Against measurements on chalcogenide films and glasses, this method's mean error, and its root-mean-square error in a change, were: density 3% low and 4% (32 cases, and 1 with no value); Young's modulus 14% low and 20% (32 cases); index 7% high and 11% (18 cases); dielectric constant κ 4% high and 24% (8 cases, and 2 with no value); Tauc gap 22% low and 29% (27 cases). Over amorphous materials of all sorts, they were 1% high and 2% for 50 bond lengths, and 1% high and 13% for 53 coordination numbers. Between like materials the Tauc gap did no better than predicting no change. There were too few cases to judge dielectric constant κ. No formation energy or thermal conductivity was compared.", "properties": {"density": {"bar": "met", "least_change_taken_as_resolved": "10%"}, "Young's modulus": {"bar": "missed, with an error in a change of 20%, against a bar of 13% and 44% for predicting no change", "least_change_taken_as_resolved": "22%"}, "refractive index": {"bar": "missed, with an error in a change of 11%, against a bar of 3.5% and 22% for predicting no change", "least_change_taken_as_resolved": "13%"}, "mean bond length": {"bar": "missed, with an error in a change of 2.7% among films, against a bar of 2% and 22% for predicting no change", "least_change_taken_as_resolved": "4%"}, "mean coordination number": {"bar": "missed, with an error in a change of 13% (15% among films), against a bar of 10% and 69% for predicting no change", "least_change_taken_as_resolved": "17%"}}, "failed": {"Tauc gap, between like materials": "an error in a change of 29%, against a bar of 9% and 24% for predicting no change"}}, "atoms_in_the_cell": {"Ge": 24, "Sn": 14, "Te": 62}, "density_g_per_cm3": 5.642, "youngs_modulus_gpa": 23.385, "mean_coordination": 2.8, "mean_bond_length_angstrom": 2.782, "formation_energy_ev_per_atom": -0.009, "bulk_modulus_gpa": 19.106, "shear_modulus_gpa": 9.022, "failures": [], "structure_from_the_learned_potential": {"cubic_cell_side_angstrom": 14.821, "positions_angstrom": {"Ge": [[10.126, 14.777, 7.31], [10.318, 10.828, 5.737], [7.446, 3.317, 12.977], [0.28, 1.484, 13.723], [2.119, 14.433, 11.434], [4.938, 2.049, 9.363], [6.928, 12.774, 2.943], [9.689, 6.866, 11.6], [0.477, 13.876, 2.37], [9.232, 9.95, 3.669], [1.879, 11.03, 7.303], [3.733, 4.132, 3.589], [7.69, 10.712, 12.598], [5.834, 3.561, 0.421], [7.497, 13.425, 14.057], [4.275, 9.805, 0.979], [12.579, 6.311, 0.896], [6.675, 13.507, 7.228], [5.426, 13.366, 10.859], [11.528, 1.558, 6.171], [9.867, 7.476, 7.671], [12.223, 10.628, 1.865], [12.443, 4.748, 13.759], [13.615, 8.886, 6.39]], "Sn": [[3.394, 4.657, 12.404], [0.342, 9.703, 2.495], [11.846, 10.471, 9.396], [0.097, 3.775, 2.304], [6.444, 6.934, 2.958], [13.101, 8.916, 13.178], [10.965, 14.653, 1.825], [3.404, 9.689, 11.047], [5.616, 7.026, 13.369], [4.038, 11.633, 4.393], [2.856, 0.793, 5.876], [12.817, 1.842, 10.05], [12.303, 5.281, 5.369], [8.972, 14.778, 10.912]], "Te": [[8.967, 9.909, 7.775], [7.896, 0.41, 1.237], [1.295, 8.531, 6.914], [4.697, 8.166, 6.702], [10.099, 13.52, 13.348], [12.179, 5.984, 11.48], [6.289, 0.526, 12.362], [3.961, 5.298, 1.286], [11.512, 13.962, 9.375], [2.81, 1.027, 13.775], [5.973, 4.284, 10.951], [4.5, 10.824, 7.734], [3.776, 12.202, 12.456], [6.666, 8.805, 0.621], [0.256, 1.136, 8.19], [13.036, 11.73, 14.376], [9.374, 13.208, 5.332], [13.855, 1.116, 1.193], [2.872, 8.777, 13.829], [11.477, 3.456, 7.879], [0.098, 4.036, 13.201], [7.663, 4.324, 2.187], [0.09, 7.468, 0.424], [12.902, 13.037, 3.315], [2.403, 2.478, 10.535], [8.49, 5.827, 13.702], [9.881, 2.848, 11.404], [6.034, 3.726, 4.765], [1.936, 5.745, 4.634], [9.107, 6.065, 5.637], [11.82, 4.397, 2.552], [1.334, 12.385, 5.132], [10.081, 9.486, 11.794], [6.263, 8.851, 11.226], [6.786, 10.237, 4.375], [7.572, 12.066, 10.199], [13.212, 7.801, 4.118], [9.573, 7.426, 3.063], [0.877, 12.04, 0.39], [5.499, 14.334, 4.892], [0.178, 3.659, 5.245], [14.267, 14.475, 12.102], [12.795, 11.359, 6.544], [4.445, 12.414, 1.469], [8.543, 6.066, 9.371], [3.125, 8.799, 3.091], [9.619, 11.532, 1.642], [13.833, 0.36, 5.812], [4.242, 14.003, 8.601], [4.103, 3.216, 7.024], [0.866, 4.122, 8.827], [10.901, 8.223, 0.35], [7.863, 1.054, 8.05], [5.247, 1.215, 1.585], [11.095, 2.474, 13.853], [4.667, 6.559, 8.887], [12.428, 7.543, 8.334], [0.629, 12.278, 9.216], [10.268, 1.94, 3.971], [14.598, 10.04, 10.71], [2.532, 1.864, 3.046], [2.168, 6.416, 10.188]]}}, "structure_relaxed_by_dft": {"cubic_cell_side_angstrom": 14.934, "positions_angstrom": {"Ge": [[10.228, 14.89, 7.422], [10.461, 10.94, 5.694], [7.619, 3.363, 13.023], [0.252, 1.506, 13.879], [2.379, 14.628, 11.813], [5.089, 1.989, 9.369], [6.904, 12.87, 2.919], [9.839, 6.874, 11.611], [0.411, 13.985, 2.37], [9.348, 10.136, 3.565], [1.867, 11.221, 7.374], [3.668, 4.153, 3.643], [7.825, 10.818, 12.637], [5.721, 3.68, 0.31], [7.471, 13.754, 14.242], [4.224, 9.848, 1.104], [12.684, 6.286, 0.867], [6.737, 13.577, 7.264], [5.549, 13.432, 10.856], [11.555, 1.609, 6.228], [9.908, 7.544, 7.619], [12.308, 10.693, 1.818], [12.595, 4.748, 13.795], [13.708, 9.027, 6.466]], "Sn": [[3.616, 4.237, 12.544], [0.287, 9.722, 2.533], [11.89, 10.541, 9.477], [0.073, 3.748, 2.414], [6.149, 6.951, 2.925], [13.371, 8.896, 13.353], [10.79, 14.613, 2.038], [3.494, 9.739, 11.149], [5.593, 7.053, 13.446], [4.038, 11.797, 4.533], [2.965, 0.833, 5.994], [13.109, 1.767, 10.05], [12.384, 5.336, 5.413], [9.049, 14.801, 10.988]], "Te": [[9.002, 9.971, 7.663], [8.113, 0.995, 0.729], [1.281, 8.697, 7.006], [4.705, 8.257, 6.95], [10.108, 13.588, 13.541], [12.323, 5.917, 11.48], [6.287, 0.559, 12.287], [3.845, 5.368, 1.352], [11.657, 14.064, 9.473], [2.793, 1.1, 14.153], [6.065, 4.204, 10.933], [4.478, 10.905, 7.96], [4.014, 12.225, 12.57], [6.613, 8.824, 0.625], [0.311, 0.962, 8.122], [13.247, 11.73, 14.406], [9.425, 13.318, 5.445], [13.866, 1.111, 1.205], [2.848, 8.956, 14.003], [11.698, 3.449, 7.999], [0.207, 4.084, 13.439], [7.589, 4.539, 2.114], [0.127, 7.407, 0.537], [13.012, 12.998, 3.276], [2.494, 2.289, 10.452], [8.533, 5.937, 13.714], [9.902, 2.838, 11.49], [6.075, 3.844, 4.714], [1.888, 5.747, 4.808], [9.042, 6.155, 5.593], [11.906, 4.459, 2.573], [1.38, 12.681, 5.23], [10.194, 9.492, 11.857], [6.349, 8.916, 11.344], [6.865, 10.477, 4.287], [7.671, 12.076, 10.169], [13.302, 7.9, 4.2], [9.554, 7.559, 3.12], [0.904, 12.175, 0.378], [5.603, 14.459, 4.903], [0.086, 3.691, 5.373], [14.586, 14.535, 12.184], [12.87, 11.492, 6.618], [4.393, 12.483, 1.629], [8.616, 6.142, 9.389], [3.059, 8.88, 3.267], [9.747, 11.606, 1.36], [13.819, 0.375, 5.783], [4.259, 14.079, 8.636], [4.251, 3.267, 7.071], [0.91, 4.141, 9.009], [11.1, 8.232, 0.258], [7.92, 1.02, 8.117], [5.487, 1.344, 1.631], [11.342, 2.414, 13.822], [4.573, 6.671, 9.217], [12.46, 7.657, 8.384], [0.512, 12.409, 9.28], [10.234, 1.984, 4.072], [14.623, 10.146, 10.757], [2.547, 1.838, 3.162], [2.076, 6.312, 10.405]]}}, "run_times": ["melt and quench on a learned NEP in LAMMPS, and an anneal on PET-MAD-S 1.6, 6 runs (100 atoms): 845 to 1,338 s each on 4 vCPUs (AMD EPYC).", "r²SCAN+rVV10 relaxation in VASP, 6 runs (100 atoms): 548 to 2,118 s each on 16 vCPUs (AMD EPYC, Intel Xeon).", "r²SCAN response to a field in VASP (100 atoms): 2,632 s on 16 vCPUs (Intel Xeon).", "r²SCAN+rVV10 force constants in VASP (100 atoms): 430 s on 16 vCPUs (AMD EPYC).", "r²SCAN+rVV10 elastic constants in VASP, 6 runs (100 atoms): 701 to 1,207 s each on 16 vCPUs (AMD EPYC, Intel Xeon).", "HSE06 levels in VASP, 4 runs (100 atoms): 166 to 373 s each on 16 vCPUs (AMD EPYC).", "r²SCAN optical spectrum in VASP, 4 runs (100 atoms): 335 to 926 s each on 16 vCPUs (AMD EPYC, Intel Xeon).", "r²SCAN response to a field in VASP, with no result, 3 runs: 46 to 106 s each on 16 vCPUs (AMD EPYC)."]}